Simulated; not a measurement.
{"material": "amorphous SiO₂/largely crystalline HfO₂ with an oxide layer of 75% Mg and 25% Ga", "family": "dipole layers between amorphous silica and largely crystalline hafnia", "design": {"dopant": "Ga", "codopant": "Mg", "share": 75}, "added_cations_1e14_per_cm2": {"Ga": 1.81, "Mg": 5.44}, "method": "Learned potentials made this structure. NEP89 quenched the two films, and PET-MAD relaxed them, and then, with every mass set to 25 u, melted the middle of the stack at 5000 K, held it at 3200 K for 4.5 ps, cooled it to 1400 K in 9 ps and then to 100 K, and relaxed it. r²SCAN at 500 eV (PAW, Γ point, dipole correction) then relaxed it for up to 12 steps, towards 0.12 eV/Å. Atoms tagged 0 stayed where the potentials put them, and those tagged 2 moved as one body. The undoped stacks' and crystalline oxides' values were calculated beforehand in the DFT code, with the same PAW files. A threshold shift is the vacuum step of a blank, which is the same stack with a layer of HfO₂, less this stack's.", "check_against_measurements": "This method missed its check: for six elements, differences between mean shifts were 0.32 V off, where 0.25 was allowed and predicting no change gives 0.44. That supports a large change's direction, and not its size. The other quantities are unchecked. No measured shift was compared for Ga.", "limits": "There is no silicon channel, gate metal or fixed charge, and the layer was put at the interface by hand. The potentials have no explicit long-range electrostatics. PET-MAD's energies favour large dipoles more than r²SCAN's do, so it probably exaggerates differences between layers. The slab's free faces can set its gap. The melt's height is fixed by an assumed volume for each oxide, which the added thickness mostly repeats.", "note": "This is one small glass. Its step scatters from glass to glass by 0.6 to 1.2 V, depending on the layer, so only the mean of many is a prediction. A state's shares are as the DFT code divides it among the atoms, and another division would give other shares.", "zero_of_the_shifts": "The blank only adds HfO₂ to HfO₂, which should shift nothing, yet its vacuum step lies 0.26 ± 0.05 V from that of the stack with no layer, for an unknown cause. So the zero of these shifts is unsure by about that much, and those from the blank were mostly more negative than the measured ones. This layer's mean shift is negative from the blank and positive from the stack with no layer, so the calculation doesn't show which way it moves a threshold.", "threshold_shift_of_all_cells_V": {"mean": -0.257, "standard_error": 0.077, "cells": 128, "mean_from_the_stack_with_no_layer": 0.007}, "r2SCAN": {"vacuum_step_hafnia_less_silica_eV": -0.683, "slab_gap_eV": 3.889, "highest_filled_state_shares": {"O": 0.95, "Si": 0.0, "Hf": 0.04, "Mg": 0.0, "Ga": 0.0}, "lowest_empty_state_shares": {"O": 0.57, "Si": 0.02, "Hf": 0.18, "Mg": 0.03, "Ga": 0.19}, "threshold_shift_V": -0.419, "largest_force_left_eV_per_angstrom": 0.118, "dopants": {"Ga": {"effective_coordination_number": 3.76, "oxygen_bond_angstrom": 1.853, "share_of_its_oxygens_on_Si": 0.29, "share_of_its_oxygens_on_Hf": 0.86}, "Mg": {"effective_coordination_number": 4.41, "oxygen_bond_angstrom": 2.041, "share_of_its_oxygens_on_Si": 0.58, "share_of_its_oxygens_on_Hf": 0.69}}, "Si_O_Si_bridges": 40, "oxygens_on_one_Si": 16, "O_O_bonds": 0}, "structure_from_the_learned_potentials": {"cell_angstrom": [10.5, 10.5, 28.0], "elements": "O Si O Si O O Si Si O Si O Si O O O O Si O O O O Si Si O O O Si O O O O O Si O O O O Si O O O O Si O O Si Si Si O O O Si O O Si O O O O O O Si Si O O O O O Si Si Si Si O O O O O Hf O Hf O Hf O O O O Hf O O O Hf O O O Hf Hf O O O O O Hf O O O Hf O O O O O Hf Hf Hf Hf Hf Hf O O Hf O O O O Hf Hf O Hf O O Hf O Hf O O O O Hf Hf Hf O O O O Mg O O Mg Mg Mg O Mg O Ga O O O O Mg Ga O", "tags": "11000111100000111010100001100110101010001001010000001100100111111111110012121112111122121221121111122122122212211212212221221212222211112212121111111111111111111", "positions_angstrom": [[7.754, 8.59, 13.376], [6.558, 1.253, 10.424], [5.775, 4.204, 5.475], [0.482, 7.724, 6.118], [7.397, 4.171, 7.485], [2.65, 3.709, 9.958], [4.342, 0.193, 11.651], [10.263, 1.517, 15.013], [6.634, 3.878, 13.39], [7.151, 4.893, 6.038], [1.87, 5.605, 8.354], [2.647, 4.184, 8.364], [4.549, 8.046, 6.376], [10.038, 4.964, 7.35], [6.941, 2.584, 9.56], [6.849, 5.316, 10.494], [6.222, 6.581, 9.849], [0.224, 9.252, 5.574], [7.532, 7.768, 9.826], [6.677, 8.81, 7.489], [5.628, 9.853, 12.171], [1.114, 0.074, 6.026], [10.056, 5.0, 5.718], [2.691, 8.866, 8.279], [0.391, 0.531, 7.395], [1.22, 4.963, 11.927], [2.671, 4.244, 11.518], [0.072, 7.45, 7.694], [1.223, 1.496, 5.245], [10.171, 5.875, 9.852], [3.366, 0.667, 12.868], [8.544, 4.627, 5.214], [2.374, 8.954, 9.876], [0.797, 4.043, 5.238], [4.998, 1.428, 10.804], [3.434, 2.932, 5.529], [6.89, 10.361, 9.644], [5.918, 7.465, 7.007], [4.088, 4.281, 7.628], [10.306, 6.548, 5.236], [3.821, 7.526, 13.141], [8.363, 1.619, 7.58], [0.286, 5.98, 8.374], [9.289, 4.451, 12.038], [2.669, 10.062, 6.08], [6.134, 5.041, 14.304], [9.507, 0.617, 8.202], [7.537, 9.067, 8.835], [5.611, 6.534, 8.299], [2.092, 7.518, 6.066], [8.942, 9.605, 8.307], [4.738, 3.371, 6.432], [7.433, 1.599, 11.75], [9.834, 1.12, 9.701], [7.131, 2.637, 7.969], [1.788, 3.089, 7.492], [10.028, 6.961, 12.252], [5.706, 2.26, 7.202], [6.842, 6.506, 6.07], [6.505, 6.567, 13.884], [3.433, 9.95, 10.546], [10.446, 0.127, 10.843], [3.802, 7.009, 11.604], [5.172, 7.396, 10.798], [3.78, 5.403, 11.54], [2.539, 7.551, 10.7], [4.855, 8.224, 15.572], [0.856, 9.476, 10.109], [1.738, 0.545, 13.056], [10.274, 5.57, 11.433], [1.808, 2.898, 5.854], [3.081, 8.616, 6.714], [1.212, 1.546, 14.276], [2.048, 8.947, 22.782], [10.412, 5.681, 17.311], [5.548, 8.945, 22.778], [9.716, 3.067, 15.125], [8.099, 7.301, 14.963], [7.569, 3.387, 17.78], [3.799, 2.548, 22.344], [5.237, 2.492, 18.414], [3.76, 1.062, 18.617], [10.298, 3.142, 17.806], [4.307, 0.211, 16.826], [3.801, 4.017, 20.953], [7.3, 4.016, 20.962], [5.594, 4.17, 17.388], [2.057, 6.504, 22.726], [8.966, 0.559, 18.973], [0.298, 4.02, 20.965], [7.297, 2.543, 22.349], [1.364, 9.554, 13.32], [5.638, 0.073, 19.104], [9.047, 6.503, 22.733], [3.824, 6.523, 18.678], [1.531, 4.116, 17.537], [2.092, 10.483, 19.126], [10.343, 0.836, 16.464], [2.225, 5.188, 19.068], [2.052, 3.696, 22.774], [7.302, 1.291, 20.762], [5.729, 9.178, 17.171], [3.806, 6.545, 20.768], [0.29, 1.294, 20.767], [6.814, 4.981, 15.883], [5.551, 5.134, 21.25], [0.296, 9.266, 20.968], [7.301, 6.544, 20.771], [2.58, 7.456, 17.269], [3.797, 9.265, 20.961], [9.046, 3.694, 22.782], [9.014, 4.282, 16.616], [0.626, 7.57, 16.824], [3.799, 7.796, 22.355], [0.403, 0.872, 18.425], [0.298, 7.799, 22.362], [9.048, 5.135, 21.258], [4.756, 2.851, 15.685], [5.549, 1.251, 22.714], [7.298, 7.796, 22.358], [3.797, 1.29, 20.762], [9.838, 8.324, 15.323], [7.3, 9.263, 20.964], [5.55, 6.501, 22.728], [7.628, 0.117, 13.1], [0.296, 2.547, 22.352], [4.47, 5.154, 14.422], [5.549, 10.379, 21.245], [0.3, 6.546, 20.776], [9.046, 8.946, 22.786], [2.046, 10.382, 21.251], [5.546, 3.693, 22.775], [3.489, 6.788, 15.335], [5.086, 8.011, 18.511], [4.038, 5.427, 16.913], [9.193, 5.613, 14.985], [2.046, 1.255, 22.719], [9.046, 10.383, 21.252], [7.155, 1.518, 18.687], [2.051, 5.136, 21.252], [6.197, 0.172, 14.481], [9.044, 1.252, 22.725], [2.228, 2.279, 18.03], [5.42, 5.226, 19.056], [8.97, 9.805, 16.648], [7.514, 8.329, 16.581], [1.567, 7.032, 14.991], [10.242, 4.404, 13.798], [0.519, 7.978, 13.673], [7.433, 3.859, 11.628], [1.982, 4.143, 15.559], [5.513, 8.481, 13.621], [2.952, 3.267, 12.767], [5.501, 1.194, 15.748], [9.193, 9.902, 11.599], [0.063, 9.204, 17.794], [0.893, 1.078, 11.751], [7.033, 0.532, 16.932], [8.558, 8.058, 11.604], [3.403, 3.583, 14.521], [9.105, 0.694, 14.259]]}, "structure_after_r2SCAN": {"cell_angstrom": [10.5, 10.5, 28.0], "elements": "O Si O Si O O Si Si O Si O Si O O O O Si O O O O Si Si O O O Si O O O O O Si O O O O Si O O O O Si O O Si Si Si O O O Si O O Si O O O O O O Si Si O O O O O Si Si Si Si O O O O O Hf O Hf O Hf O O O O Hf O O O Hf O O O Hf Hf O O O O O Hf O O O Hf O O O O O Hf Hf Hf Hf Hf Hf O O Hf O O O O Hf Hf O Hf O O Hf O Hf O O O O Hf Hf Hf O O O O Mg O O Mg Mg Mg O Mg O Ga O O O O Mg Ga O", "tags": "11000111100000111010100001100110101010001001010000001100100111111111110012121112111122121221121111122122122212211212212221221212222211112212121111111111111111111", "positions_angstrom": [[7.751, 8.399, 13.185], [6.546, 1.224, 10.402], [5.775, 4.204, 5.475], [0.482, 7.724, 6.118], [7.397, 4.171, 7.485], [2.62, 3.624, 9.903], [4.366, 0.128, 11.612], [10.27, 1.292, 14.903], [6.624, 3.657, 13.174], [7.151, 4.893, 6.038], [1.87, 5.605, 8.354], [2.647, 4.184, 8.364], [4.549, 8.046, 6.376], [10.038, 4.964, 7.35], [6.935, 2.575, 9.559], [7.02, 5.296, 10.434], [6.299, 6.53, 9.815], [0.224, 9.252, 5.574], [7.565, 7.739, 9.768], [6.677, 8.81, 7.489], [5.641, 9.738, 12.03], [1.114, 0.074, 6.026], [10.056, 5.0, 5.718], [2.691, 8.866, 8.279], [0.391, 0.531, 7.395], [1.335, 4.978, 11.895], [2.712, 4.16, 11.442], [0.072, 7.45, 7.694], [1.223, 1.496, 5.245], [10.186, 5.83, 9.858], [3.435, 0.581, 12.874], [8.544, 4.627, 5.214], [2.389, 8.894, 9.867], [0.797, 4.043, 5.238], [4.993, 1.398, 10.795], [3.434, 2.932, 5.529], [6.852, 10.352, 9.588], [5.918, 7.465, 7.007], [4.088, 4.281, 7.628], [10.306, 6.548, 5.236], [3.862, 7.338, 13.065], [8.363, 1.619, 7.58], [0.286, 5.98, 8.374], [9.454, 4.249, 12.032], [2.669, 10.062, 6.08], [6.17, 4.795, 14.137], [9.507, 0.617, 8.202], [7.537, 9.067, 8.835], [5.611, 6.534, 8.299], [2.092, 7.518, 6.066], [8.942, 9.605, 8.307], [4.738, 3.371, 6.432], [7.483, 1.48, 11.686], [9.875, 1.09, 9.699], [7.131, 2.637, 7.969], [1.788, 3.089, 7.492], [10.015, 6.817, 12.253], [5.706, 2.26, 7.202], [6.842, 6.506, 6.07], [6.557, 6.328, 13.771], [3.402, 9.932, 10.532], [10.476, 0.039, 10.797], [3.859, 6.876, 11.52], [5.253, 7.302, 10.793], [3.868, 5.272, 11.39], [2.615, 7.472, 10.632], [4.901, 7.944, 15.433], [0.856, 9.368, 10.07], [1.805, 0.38, 12.997], [10.328, 5.442, 11.432], [1.808, 2.898, 5.854], [3.081, 8.616, 6.714], [1.262, 1.303, 14.251], [2.089, 8.496, 22.559], [10.484, 5.391, 17.144], [5.589, 8.494, 22.555], [9.76, 2.847, 14.993], [8.208, 7.084, 14.73], [7.569, 3.035, 17.589], [3.84, 2.096, 22.121], [5.251, 2.115, 18.216], [3.767, 0.705, 18.407], [10.254, 2.904, 17.664], [4.313, -0.159, 16.642], [3.842, 3.566, 20.73], [7.341, 3.564, 20.739], [5.614, 3.797, 17.19], [2.098, 6.053, 22.504], [8.974, 0.122, 18.746], [0.339, 3.569, 20.743], [7.339, 2.092, 22.126], [1.5, 9.361, 13.15], [5.667, -0.318, 18.886], [9.089, 6.052, 22.511], [3.871, 6.15, 18.474], [1.508, 3.755, 17.349], [2.162, 10.056, 18.919], [10.298, 0.572, 16.331], [2.277, 4.772, 18.856], [2.093, 3.244, 22.551], [7.343, 0.839, 20.54], [5.792, 8.834, 17.03], [3.848, 6.094, 20.545], [0.332, 0.843, 20.545], [6.832, 4.609, 15.694], [5.592, 4.683, 21.027], [0.337, 8.814, 20.745], [7.342, 6.092, 20.548], [2.616, 7.127, 17.083], [3.838, 8.814, 20.738], [9.087, 3.243, 22.559], [9.003, 4.019, 16.462], [0.676, 7.241, 16.613], [3.841, 7.345, 22.132], [0.446, 0.42, 18.26], [0.339, 7.347, 22.139], [9.089, 4.684, 21.035], [4.714, 2.521, 15.53], [5.591, 0.8, 22.491], [7.34, 7.344, 22.135], [3.838, 0.839, 20.539], [9.92, 8.123, 15.136], [7.342, 8.811, 20.741], [5.591, 6.05, 22.505], [7.662, -0.066, 12.957], [0.338, 2.096, 22.129], [4.503, 4.891, 14.244], [5.59, 9.928, 21.022], [0.341, 6.095, 20.553], [9.087, 8.495, 22.563], [2.088, 9.931, 21.028], [5.587, 3.242, 22.552], [3.545, 6.527, 15.171], [5.169, 7.599, 18.323], [4.088, 5.102, 16.7], [9.252, 5.392, 14.873], [2.088, 0.804, 22.496], [9.088, 9.932, 21.029], [7.186, 1.167, 18.488], [2.092, 4.685, 21.029], [6.224, -0.125, 14.335], [9.086, 0.801, 22.502], [2.188, 1.883, 17.816], [5.44, 4.832, 18.856], [8.992, 9.509, 16.537], [7.572, 8.017, 16.379], [1.602, 6.718, 14.789], [10.639, 4.261, 13.855], [0.627, 7.82, 13.543], [7.583, 3.754, 11.527], [1.915, 3.901, 15.312], [5.573, 8.32, 13.499], [2.924, 3.126, 12.64], [5.458, 0.853, 15.585], [9.213, 9.776, 11.485], [0.14, 8.887, 17.606], [0.936, 0.952, 11.725], [7.052, 0.207, 16.744], [8.641, 7.915, 11.474], [3.429, 3.332, 14.388], [9.148, 0.501, 14.079]]}, "run_times": ["melt and quench of 2 cells with the learned potential PET-MAD, 64 runs (161 atoms): 2,047 to 5,762 s each on 4 vCPUs (AMD EPYC, Intel Xeon).", "r²SCAN relaxation, 128 runs (161 atoms): 95 to 1,109 s each on 16 vCPUs (AMD EPYC, Intel Xeon).", "HSE06 single point, 4 runs (161 atoms): 437 to 727 s each on 16 vCPUs (AMD EPYC, Intel Xeon)."]}